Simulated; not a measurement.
{"film": "amorphous In–Zn oxide (In:Zn = 1:5)", "defect": "an added H₂ molecule", "series": "H₂ molecules in amorphous In–Zn oxide (In:Zn = 1:5), from site to site", "method": "Plane-wave PAW DFT in our DFT code, at the one k-point (¼, ¼, ¼) and at the film's own fixed lattice. r²SCAN found the structures, with the middle of a smooth cutoff at 330 eV in the searches and then at 540 eV. HSE06, DD-PBE0 and HISS are single points at those structures, at 510 eV. DD-PBE0 has 1/ε∞ = 0.253 of exact exchange, by the film's calculated ε∞, and HISS is a double range-separated hybrid. An even number of electrons was relaxed without spin, and then tested for a lower magnetic state in r²SCAN, but in the hybrids only at saddles with a narrow gap. \"HSE06, relaxed\" is no single point, but has each structure converged again in HSE06. At each charge DFT relaxed starting structures about the site, and for a full shell that stayed there a learned potential proposed more. The lowest form at the site was taken, which needn't be the lowest in the cell. Where hops were searched, it then settled, step by step, into any lower minimum that it reaches with its electrons kept, either over less than 0.2 eV or, if that minimum is no hop away, by a way no higher than its lowest hop. Values are for the settled form unless they say otherwise. Only intact H₂ was searched, and a split pair may lie lower. Its turning is treated as a harmonic vibration, which is crude in a wide void. A formation energy has the Fermi level at the conduction edge, counts O from ½O₂ and H from ½H₂ at rest, and has Kumagai and Oba's correction for a charge's images. A level (q/q′) is the Fermi level at which those charges tie. Levels are counted from the same method's conduction edge in the perfect cell, with its atoms at rest, so a negative one is in the gap and a positive one in the band. That edge is at Γ, from a 2×2×2 mesh. Electrons that spread over more than a quarter of the atoms are the band's, and give no value. Atoms' shares and charges, lengths and harmonic wavenumbers are r²SCAN's. A free energy adds the ideal gas and three modes for each atom that comes or goes, and no other change in the film's vibrations or edges. To see whether the glass itself had relaxed, each full shell's form was undone, with any missing O put back in the best of up to 25 holes. A form one hop away wasn't, and may include such a gain. It's the end of one of the lowest few hops, and others may end lower. In, Ga and Zn count as bonded to O within 2.65, 2.35 and 2.5 Å, and to H within 2.45, 2.2 and 2.25. A bond to O is broken or made if it passes that by 0.15 Å on both sides. Coordinates are in Å from the O, the vacant site, the H or the middle of two H.", "film's_making": "The film is modelled by 6 cubic, periodic and stoichiometric cells of 150 atoms, with no surface and no hydrogen of their own. A learned potential cooled each from a melt, at 30 K/ps from 1,900 to 700 K, at no pressure. Most compositions were cooled more slowly, but those like this one then tend to crystallise. 2 more of this film's cells were dropped for beginning to crystallise. r²SCAN relaxed the cells to zero pressure, though a cube keeps a shear stress of about 1 GPa, and aged them: it put a vacancy (neutral, and +2) or a proton at each O, or a hydride beside each metal atom, relaxed, undid that and relaxed again, and kept any form that was over 0.04 eV lower with no O–O or metal–metal bond. A wider search can still find lower ones. A sputtered or ALD film isn't made so, and its structure may differ.", "known_errors": "At 34 sites r²SCAN's search was repeated with twice the effort and another seed. Of their 60 forms, 49 kept their energy within 0.05 eV. Seven came out lower, by up to 0.4 eV (about 30% of r²SCAN's gap), and four higher, by up to 0.75. Forms in five compositions were relaxed again in cells eight times as large, in r²SCAN at the lower cutoff and with no new search. Some bare vacancies then gave their electrons to the band, and fell by 0.4 to 1.5 eV (30% of r²SCAN's gap or more), so the small cell can hold forms that a film wouldn't. They were all three neutral ones whose filled level lay within 0.3 eV of the conduction edge, three of 13 from there to 0.7, and seven of nine at +1 within 0.6, but none of 13 deeper forms. With electrons kept at the defect, 39 levels moved by 0.05 eV (root mean square; 4% of that gap), and 81 formation energies by 0.06, but 20 others, in which more than five atoms move over 0.5 Å, by 0.18 (15%). At the same structures, 16 r²SCAN levels differed in VASP by 0.04 eV, and 40 formation energies by 0.07 (root mean squares; 3 and 5% of the gap). From each method's conduction edge, 29 levels lay on average 0.57 eV higher in r²SCAN than in the RPA with G₀W₀'s edge, and 0.40 higher in HSE06 (19 and 14% of G₀W₀'s gap). DD-PBE0's and HISS's differed from the RPA's by 2 and 5% of it (root mean squares), though their gaps are 17% wider.", "lab_check": "We found no measured energy of H₂ in such a film, so that is unchecked. In crystalline ZnO, r²SCAN's harmonic H–H stretch was 1.4% under the one that measured lines imply.", "cell": {"atoms": "In12 Zn60 O78", "side_Å": 12.29, "film's_density_g/cm³": 5.92}, "site": "cell 4, site 77, an O that was chosen beside its cell's widest void", "cell's_gap_eV": {"r²SCAN": 0.86, "HSE06": 1.97, "DD-PBE0": 2.69, "HISS": 2.86, "HSE06, relaxed": 2.02}, "charges": [{"charge": "0", "starting_structures": "33, of which 2 went to another place or bonding", "hydrogen_is": "H₂", "hydrogen": [{"nearest_O_Å": 2.287, "other_H_Å": 0.749, "Bader_charge_e": -0.09}, {"nearest_O_Å": 2.077, "other_H_Å": 0.749, "Bader_charge_e": 0.07}], "from_the_chosen_site_Å": 2.78, "film's_change": {"furthest_move": "O by 1.15 Å", "move_over_0.5_Å": "3 O and 1 Zn", "bonds_broken": "3 Zn–O", "bonds_made": "2 Zn–O"}, "atoms_within_3.5_Å_xyz": "H -0.18 -0.08 0.32; H 0.18 0.08 -0.32; O 0.38 0.62 -2.31; Zn -1.51 1.37 -1.48; Zn 0.30 -2.43 0.67; O -0.63 -1.48 2.07; O 1.95 1.83 0.18; O 1.53 -2.07 -0.88; O -2.32 1.47 0.55; Zn 1.58 1.24 1.97; In -1.97 0.17 2.16; O -0.29 1.76 2.48; Zn 1.12 2.46 -1.58; Zn 2.80 -1.52 0.56; Zn -0.91 2.94 1.02; O -2.44 -0.49 -2.11; In 1.37 -1.23 -2.73; O -0.58 3.15 -0.83; O 2.38 -0.60 2.30; O -0.93 -3.30 -0.62", "H's_wavenumbers_cm⁻¹": [4243, 588, 536, 456, 291, 273], "formation_energy_eV": {"r²SCAN": 0.39, "HSE06": 0.52, "DD-PBE0": 0.51, "HISS": 0.45, "HSE06, relaxed": 0.52}, "to_add_for_a_free_energy_eV": {"for its H, against 0.05 bar of H₂": {"100 °C": 0.59}}}], "notes": ["At charge 0, the film doesn't go back once the defect is undone, but in r²SCAN stays 0.12 eV over where it began."], "note_on_the_runs": "A run of rough relaxations has up to four, with the time of all and the steps of the longest.", "run_times": ["rough r²SCAN relaxations of a search, in our DFT code, 11 runs (150 to 152 atoms): 45 to 549 s each on 4 vCPUs (AMD EPYC, Intel Xeon).", "relaxations with a learned potential, and not DFT (152 atoms): 5 s on one shared H100.", "r²SCAN relaxation and single point, in our DFT code, 2 runs (150 to 152 atoms): 297 to 422 s each on 8 vCPUs (Intel Xeon).", "single points in HSE06, DD-PBE0, HISS, with the search for lower states, in our DFT code (152 atoms): 41 s on one H100.", "HSE06 relaxation and single point, in our DFT code (152 atoms): 24 s on one H100.", "r²SCAN force constants by finite differences, in our DFT code (152 atoms): 849 s on 8 vCPUs (Intel Xeon).", "the molecule H₂ in each method, in our DFT code (2 atoms): 64 s on one H200.", "rough r²SCAN relaxations of a search, in our DFT code (150 atoms): 9 s on one H200.", "r²SCAN relaxation and single point, in our DFT code (150 atoms): 10 s on one H200.", "single points in HSE06, DD-PBE0, HISS, with the search for lower states, in our DFT code (150 atoms): 34 s on one H200.", "HSE06 relaxation and single point, in our DFT code (150 atoms): 20 s on one H200.", "single points in r²SCAN, HSE06, DD-PBE0, HISS, with the search for lower states, in our DFT code (150 atoms): 89 s on one H200.", "single points in HSE06, with the search for lower states, in our DFT code (150 atoms): 38 s on one H200."]}